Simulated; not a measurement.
{"formula": "SbBO3", "space_group": "P-1", "property": "band gap under pressure", "method": {"name": "r²SCAN+rVV10, from cells of slightly less and more volume with the shape and atoms relaxed, at 0 K", "program": "dft", "known_error": "In our tests of r²SCAN on nine mostly stiff crystals without moments, the gap's dE/d ln V was on average 1.0 eV from the measured one and its dE/dP 7 meV per GPa, though a soft crystal's error per GPa can be many times that."}, "notes": ["Its molecules, chains or layers are only weakly bound to one another, so the modulus, and any slope per GPa, is rough.", "The slopes leave out spin–orbit coupling, which can change them.", "The remaining notes are on the crystal's structure and ground state.", "The gap in r²SCAN+rVV10 is typically 20 to 30% too narrow, by our tests."], "caution": "The crystal's structure or ground state is in some doubt; see the notes after the results.", "structure": {"cell": {"a": 4.61, "b": 4.759, "c": 6.175, "alpha": 78.75, "beta": 77.83, "gamma": 85.78}, "sites": [["Sb", "2i", 0.1022, 0.2489, 0.2445], ["B", "2i", 0.4905, 0.2547, 0.788], ["O", "2i", 0.2353, 0.3738, 0.9069], ["O", "2i", 0.2718, 0.5789, 0.3206], ["O", "2i", 0.4984, 0.9716, 0.7763]], "relaxed_in": "r²SCAN+rVV10", "starting_structure": "a calculated one from the Alexandria database"}, "values": {"gap_slope_with_pressure_meV_per_GPa": -136, "gap_slope_with_log_volume_eV": 3.72, "least_direct_gap_slope_with_log_volume_eV": 4.96, "hydrostatic_bulk_modulus_GPa": 27.3}, "ground_state": {"method": "r²SCAN+rVV10", "program": "dft", "energy_above_hull_meV_per_atom": 54, "band_gap_eV": 3.15, "band_gap_with_spin_orbit_eV": 3.14, "magnetic_order": "none"}, "notes_on_the_results": {"notes": ["With 2% less and more volume (steps of 0.02 in ln V), and the shape and atoms relaxed, the pressure changes by +0.60 and −0.49 GPa, which is a bulk modulus of 27.3 GPa. Each 1% of volume changes a by 0.25%, b by 0.17% and c by 0.63%, and the angles too.", "The r²SCAN+rVV10 gap changes by −75 meV when squeezed and by +73 meV when stretched, so dE/d ln V is 3.72 eV and dE/dP is −136.5 meV per GPa.", "The least direct gap changes by −102 meV when squeezed and by +96 meV when stretched, so its dE/d ln V is 4.96 eV and its dE/dP is −182.1 meV per GPa.", "The remaining notes are on the crystal's structure and ground state.", "Started from a learned potential's guess instead, DFT relaxes the crystal into another form, with space group P-1 and 13.53 Å³ per atom, which is 4 meV per atom lower.", "Another structure of this formula, one built by analogy with a form of BiBO₃, in space group P2_1/c, lies 20 meV per atom below the crystal."]}, "run_times": {"this_property": ["r²SCAN+rVV10 relaxation in a fixed cell, 11 runs (10 atoms, 320 k-points): from 6 s (2 steps) to 28 s (7 steps) on 16 vCPUs, summing to 3.2 min.", "r²SCAN+rVV10 single point with band energies, 3 runs (10 atoms, 75 k-points): from 3 s (bands at 106 k-points) to 5 s (bands at 132 k-points) on 16 vCPUs, summing to 12 s.", "Together these used 54 vCPU-minutes."]}}